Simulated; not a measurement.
{"formula": "Bi2WO6", "space_group": "C2/m", "property": "electronic permittivity and Born charges", "method": {"name": "HSE06 perturbation theory, with the ions held, on the structure from r²SCAN", "program": "dft", "known_error": "In our tests of HSE06 on 19 crystals without moments, the electronic permittivity was typically 2% from the measured one, and at worst 35% too low."}, "notes": ["The indices and the reflectance, at normal incidence, hold well below the gap and above the vibrations, and the polarisability is by Clausius and Mossotti's relation. A single permittivity is a mean over directions, and the single index and the reflectance follow from the mean electronic permittivity. The principal indices are listed lowest first, and the birefringence is their spread.", "Tensors have x along a and y in the plane of a and b, and a Born tensor is that of the atom at its site's listed position, with a row for each direction of the field. An element's sites are numbered in the structure's order.", "The values leave out spin–orbit coupling.", "The remaining notes are on the crystal's structure and ground state.", "A real form can lie above another if it is made at high pressure or temperature. DFT can also misrank two forms, as r²SCAN puts rutile above anatase, and hcp Co above bcc.", "With spin–orbit coupling a gap in r²SCAN is usually too narrow, so it needn't be nearer the real one than the gap without."], "caution": "Some of these results are doubtful; see the notes after them.", "values": {"electronic_permittivity": 5.72, "refractive_index": 2.39, "principal_refractive_indices": [2.329, 2.369, 2.476], "birefringence": 0.148, "reflectance_below_the_gap": 0.168, "electronic_polarisability_Å3_per_formula_unit": 18.2, "electronic_permittivity_tensor": [[5.46, 0, 0.08], [0, 6.13, 0], [0.08, 0, 5.57]], "born_charges_e": [{"site": "Bi1", "mean": 5.11, "tensor": [[4.49, 0, -0.01], [0, 5.45, 0], [-0.54, 0, 5.38]]}, {"site": "Bi2", "mean": 4.77, "tensor": [[4.59, 0, -0.15], [0, 5.32, 0], [0.22, 0, 4.4]]}, {"site": "W", "mean": 8.06, "tensor": [[7.28, 0, 0.36], [0, 10.24, 0], [0.74, 0, 6.67]]}, {"site": "O1", "mean": -3.41, "tensor": [[-1.34, 0, -0.05], [0, -7.65, 0], [-0.06, 0, -1.25]]}, {"site": "O2", "mean": -2.99, "tensor": [[-2.41, 0, 0.46], [0, -3.08, 0], [0.23, 0, -3.47]]}, {"site": "O3", "mean": -3.07, "tensor": [[-2.7, 0, 0.04], [0, -3.12, 0], [0.2, 0, -3.38]]}, {"site": "O4", "mean": -2.89, "tensor": [[-3.26, 0, -1.63], [0, -2.4, 0], [-1.72, 0, -3.01]]}, {"site": "O5", "mean": -3.09, "tensor": [[-3.05, 0, -0.79], [0, -2.75, 0], [-0.85, 0, -3.47]]}, {"site": "O6", "mean": -2.49, "tensor": [[-3.6, 0, 1.76], [0, -2.01, 0], [1.78, 0, -1.85]]}]}, "structure": {"cell": {"a": 16.207, "b": 3.809, "c": 8.246, "beta": 102.11}, "sites": [["Bi", "4i", 0.167, 0, 0.0697], ["Bi", "4i", 0.1799, 0, 0.6035], ["W", "4i", 0.4967, 0, 0.2961], ["O", "4i", 0.0062, 0, 0.6852], ["O", "4i", 0.2318, 0, 0.3647], ["O", "4i", 0.2526, 0, 0.8819], ["O", "4i", 0.3917, 0, 0.1614], ["O", "4i", 0.422, 0, 0.4898], ["O", "4i", 0.4288, 0, 0.8328]], "relaxed_in": "r²SCAN", "starting_structure": "a calculated one from the Materials Project"}, "ground_state": {"method": "r²SCAN", "program": "dft", "energy_above_hull_meV_per_atom": 22, "magnetic_order": "none"}, "notes_on_the_results": {"notes": ["The field's k-mesh was a little too coarse. So the response is corrected by two thirds of the change that r²SCAN shows from that mesh to a converged one, since HSE06's electronic permittivity changed by about that share in our tests. Uncorrected, its mean is 5.67.", "The structure's stability wasn't tested in HSE06. In r²SCAN a vibration at Γ is imaginary, at 160i cm⁻¹.", "The remaining notes are on the crystal's structure and ground state.", "The crystal lies 22 meV per atom above another structure of this formula, a measured one (COD 2108252) in space group Pca2_1.", "Without spin–orbit coupling, a wide gap in r²SCAN of an oxide of Bi is typically within about 10% of the measured edge of absorption."]}, "run_times": {"this_property": ["HSE06 single point (18 atoms, 25 k-points): 50 s on 16 vCPUs (AMD EPYC).", "HSE06 DFPT permittivity and Born charges with their ground state (18 atoms, 25 k-points): 8.2 min on 16 vCPUs (AMD EPYC).", "r²SCAN DFPT permittivity and Born charges with their ground state, 2 runs (18 atoms): 97 s (25 k-points) and 9.4 min (80 k-points, 320-point k-mesh for the field's response in a reduced basis) on 16 vCPUs.", "Together these used 5.4 vCPU-hours."]}}